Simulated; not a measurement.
{"series": "Knocking atoms off Ir(111), with a quarter layer of O in fcc hollows (2×2), along the normal", "what_changes": "the kicked atoms", "about": "These values are gathered from the members' own records, and the series may have further members that aren't given here. A pair of members is compared in the methods that have both. The methods disagree on it if two put it in opposite orders, each by more than any stated margin, and it's otherwise too close to tell if one is within that margin. Signs are counted likewise. A percentage is null where the mean size is within the margin. Agreement between methods doesn't show that they're right.", "quantities": [{"quantity": "the least kick that takes it off, in eV", "methods_and_checks": ["Molecular dynamics in r²SCAN in VASP, on few k-points, with each threshold found to within 3%. Where surfaces are compared, each has one site, chosen for its few bonds to the host, and beside a foreign atom if any is. It needn't be the easiest site. A group's atoms all get the same velocity, and the threshold for a recoil of just one of them could be quite different. A sample was searched again in other functionals. Three thresholds in r²SCAN were checked against electron-beam damage. A threshold's largest part is the energy to free an atom, which was checked by 24 elements' cohesive energies, without zero-point or spin–orbit terms. In r²SCAN those are a mean of 0.36 eV (6%) off, and the differences between elements 0.51 eV (25%), of which 94% have the right sign. The three thresholds meet the marks that were set beforehand, but those differences miss theirs, of 20%, so a comparison between elemental solids is rough."], "members": [{"member": "Ir from atom 49, with 10 bonds to Ir and O", "note": "It probably has to squeeze past another atom.", "r²SCAN": 9.35}, {"member": "IrO from atom 49, with 11 bonds to Ir", "r²SCAN": 9.65}, {"member": "O from atom 64, with 3 bonds to Ir", "r²SCAN": 4.83}]}, {"quantity": "the frozen removal energy, in eV", "methods_and_checks": ["In VASP, on few k-points. The energy to take the kicked atoms far away with every atom frozen, theirs and the slab's, as single points on the r²SCAN structure. The slab and the free atoms are each neutral, and each the lowest that a few starting spins led to. The other methods start from r²SCAN's electronic states, and only rVV10 has long-range dispersion. Nothing relaxes, so it's more than a desorption energy. It can't be measured."], "members": [{"member": "Ir from atom 49, with 10 bonds to Ir and O", "r²SCAN": 8.98, "r²SCAN+rVV10": 9.44, "PBEsol": 10.45, "RPBE": 7.93}, {"member": "IrO from atom 49, with 11 bonds to Ir", "r²SCAN": 10.0, "r²SCAN+rVV10": 10.54, "PBEsol": 11.2, "RPBE": 8.43}, {"member": "O from atom 64, with 3 bonds to Ir", "r²SCAN": 4.79, "r²SCAN+rVV10": 4.91, "PBEsol": 5.52, "RPBE": 4.39}], "agreement": {"margin": 0.1, "all methods": {"on_each_member's_sign": {"agree": 3, "disagree": 0}, "on_each_pair's_order": {"agree": 3, "disagree": 0}}, "r²SCAN+rVV10 against r²SCAN": {"on_each_member's_sign": {"agree": 3, "disagree": 0}, "on_each_pair's_order": {"agree": 3, "disagree": 0}, "mean_difference": 0.373, "mean_absolute_difference_as_percent_of_the_mean_size": 4.7, "mean_absolute_difference_in_changes_between_members_as_percent_of_their_mean_size": 8.1}, "PBEsol against r²SCAN": {"on_each_member's_sign": {"agree": 3, "disagree": 0}, "on_each_pair's_order": {"agree": 3, "disagree": 0}, "mean_difference": 1.13, "mean_absolute_difference_as_percent_of_the_mean_size": 14.3, "mean_absolute_difference_in_changes_between_members_as_percent_of_their_mean_size": 14.2}, "RPBE against r²SCAN": {"on_each_member's_sign": {"agree": 3, "disagree": 0}, "on_each_pair's_order": {"agree": 3, "disagree": 0}, "mean_difference": -1.01, "mean_absolute_difference_as_percent_of_the_mean_size": 12.7, "mean_absolute_difference_in_changes_between_members_as_percent_of_their_mean_size": 22.5}}}]}